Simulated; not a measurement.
{"formula": "SrZn2O3", "space_group": "Immm", "property": "point defect", "of": {"defect": "Al on Zn's site"}, "method": {"name": "DD-RSH-CAM supercell at one k-point, with the atoms held where r²SCAN left them after a search in PBEsol, and corrected for its size", "program": "VASP 6.6.1, with our DFT code for the band gap and the permittivities, and pydefect 0.10.1 for the correction", "known_error": "Seventeen donors' levels were 0.19 eV from measured ones on average, but the six deeper than 0.1 eV were 0.4 off and the worst 1.7."}, "notes": ["Charges from +1 to −1 were calculated, in a supercell of 54 atoms whose images lie 9.6 Å apart. There, at one mean-value k-point, away from Γ, VASP relaxed eleven defect structures with PBEsol, and then, with r²SCAN, the best at each charge that the defect held. A relaxation stops, often at its first step in the second functional, once it is predicted to gain under 4 meV more in the first or 8 meV in the second, and that gain is counted. One that runs out of steps may have up to 50 meV left. The size correction (after Kumagai and Oba) uses a static permittivity of 13 to 31 by axis.", "Only the nearest neighbours are listed, so longer bonds may be left out.", "The remaining notes are on the crystal's structure and ground state.", "The gap of an oxide of Zn, Cd, In or tetravalent Sn in r²SCAN is often half the real one."], "caution": "Some of these results are doubtful; see the notes after them.", "values": {"host_band_gap_eV": 4.38, "stable_charges": [1, 0], "transition_levels": [{"charges": "+1/0", "above_valence_band_eV": 4.37, "below_conduction_band_eV": 0.01, "kind": "shallow donor"}]}, "structure": {"cell": {"a": 3.322, "b": 4.261, "c": 10.433}, "sites": [["Sr", "2a", 0, 0, 0], ["Zn", "4i", 0, 0, 0.3119], ["O", "2c", 0.5, 0.5, 0], ["O", "4j", 0.5, 0, 0.1986]], "relaxed_in": "r²SCAN", "starting_structure": "a calculated one from the Open Quantum Materials Database"}, "ground_state": {"method": "r²SCAN", "program": "our DFT code", "energy_above_hull_meV_per_atom": 33, "magnetic_order": "none"}, "notes_on_the_results": {"notes": ["VASP then ran DD-RSH-CAM on two of the defect's structures and on the perfect cell, with the atoms held. Those are the states that were stable in r²SCAN or might become so, and the hybrid hasn't tested any other charge. The valence-band top is the perfect cell's highest level, moved by r²SCAN's step from its k-point to the true top, and the gap of 4.4 eV is DD-RSH-CAM's by our DFT code. DD-RSH-CAM's share of exact exchange falls from 100% at short range to 24% at long range, which is the inverse of the crystal's electronic permittivity, and is half way between at 0.3 Å.", "As the Fermi level rises through the gap, the defect's charge goes from +1 to 0. (+1/0) is shallow: no deeper state of its electron was found, and a hydrogen-like model with a calculated band mass of 0.31 free-electron masses binds it by roughly 0.01 eV. No negative state was found to be stable in the gap.", "Counting from the valence-band top, the study from r²SCAN's energies, in HSE06's gap of 3.0 eV, has (+1/0) shallow, about 0.01 eV from the conduction-band bottom by a hydrogen-like model.", "At a charge of +1, it has 5 O at 1.80 to 1.95 Å, where Zn had 5 O at 1.96 to 2.13 Å.", "In DD-RSH-CAM some of the charge is in a band at a charge of 0, so that state is left out.", "At a charge of −1 the extra electrons spread widely from each of the search's usual starting structures that settled in PBEsol, whose conduction band lies too low. So four distorted starting structures were relaxed again at a k-point where that band lies 0.81 eV higher. The lowest structure that kept those electrons localised was relaxed in r²SCAN at the usual k-point, but gave no such state there. A DX centre isn't ruled out.", "These further numbers aren't settled. A state at a charge of 0 isn't counted, since some of the charge is in a band. If it is counted, then by DD-RSH-CAM's own states, at +1 and 0, (+1/0) lies 0.18 eV inside the conduction band. The energy of so spread an electron depends on the cell. At its one k-point, the perfect crystal's lowest empty level lies 0.83 eV above the conduction-band bottom, and the electron gains up to 0.49 eV by exchange with itself.", "A shallow level's depth isn't the hybrid's own, since the model takes its mass and permittivity from the study in r²SCAN. In our tests on nine oxides of Zn, Cd or main-group metals, DD-RSH-CAM's gap was always wider than the measured one, by 0.7 eV on average. So this gap may be too wide, and levels may lie nearer one edge or both than is given."]}, "run_times": {"this_property": ["Our DFT code, r²SCAN DFPT permittivity and Born charges with their ground state (6 atoms, 200 k-points, further k-points of its own for the field's response): 25 s on 4 vCPUs (Intel Xeon Platinum 8259CL).", "Our DFT code, RPA@r²SCAN dielectric matrix at one q-point with its ground state (6 atoms, 9 k-points, 663 empty bands, 150 eV screening cutoff): 8 s on 4 vCPUs (AMD EPYC).", "Our DFT code, DD-RSH-CAM single point (6 atoms, 144 k-points): 19 s on 16 vCPUs (AMD EPYC).", "Our DFT code, DD-RSH-CAM's screened stand-in single point with band energies (6 atoms, 144 k-points, bands at 1 k-point): 25 s on 16 vCPUs (AMD EPYC).", "Our DFT code, r²SCAN single point (6 atoms, 144 k-points): 5 s on 4 vCPUs (AMD EPYC).", "Our DFT code, HSE06 single point with band energies (6 atoms, 144 k-points, bands at 1 k-point): 15 s on 16 vCPUs (AMD EPYC).", "Our DFT code, r²SCAN single point with band energies (6 atoms, 243 k-points, bands at 4 k-points): 7 s on 4 vCPUs (AMD EPYC).", "Our DFT code, r²SCAN DFPT Γ-point phonons, permittivity and Born charges with their ground state (6 atoms, 200 k-points, further k-points of its own for the field's response): 13 s on 16 vCPUs (AMD EPYC).", "pydefect, finite-size charge corrections, 13 runs: 2 to 3 s each on 4 vCPUs, summing to 33 s.", "Its runs, timed or not, include those on the perfect crystal, and the semilocal search for the defect's structures."]}}